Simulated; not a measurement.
{"formula": "CsZnAuS2", "space_group": "Cmme", "property": "effective masses", "method": {"name": "r²SCAN+rVV10 without spin–orbit coupling or phonons, as the bare bands' conductivity masses, averaged over each edge's carriers at 300 K", "program": "The DFT code and BoltzTraP2 26.3.1", "known_error": "In our tests against HSE06 with spin–orbit coupling, r²SCAN's mean masses were 8% off for the electrons of 12 semiconductors and 13% off for the holes of nine, which were mostly too light."}, "notes": ["A carrier's mass is the harmonic mean over directions.", "The distance to the next band is the least at one k-point, among the states within 0.1 eV of the edge.", "Spin–orbit coupling on its heavy atoms can change the masses markedly.", "Coordinates of k are in the reciprocal axes of the conventional cell.", "The remaining notes are on the crystal's structure and ground state.", "The gap in r²SCAN+rVV10 is typically 20 to 30% too narrow, by our tests.", "With spin–orbit coupling a gap in r²SCAN+rVV10 is usually too narrow, so it needn't be nearer the real one than the gap without."], "values": {"electron_mass_mₑ": 0.49, "electron_masses_by_direction_mₑ": {"along a": 0.43, "along b": 0.51, "along c": 0.53}, "electron_density_of_states_mass_mₑ": 0.61, "effective_density_of_conduction_states_at_300_K_per_cm3": 1.2e+19, "conduction_bottom_at": "zone-boundary point k = (0, 1, 0)", "distance_to_the_next_conduction_band_eV": 0.0, "hole_mass_mₑ": 0.53, "hole_masses_by_direction_mₑ": {"along a": 0.2, "along b": 3.5, "along c": 3.6}, "hole_density_of_states_mass_mₑ": 2.4, "effective_density_of_valence_states_at_300_K_per_cm3": 9.5e+19, "valence_top_at": "Γ", "distance_to_the_next_valence_band_eV": 0.59}, "structure": {"cell": {"a": 6.083, "b": 13.273, "c": 6.344}, "sites": [["Cs", "4g", 0, 0.25, 0.2669], ["Zn", "4a", 0.25, 0, 0], ["Au", "4d", 0, 0, 0.5], ["S", "8m", 0, 0.0992, 0.8027]], "relaxed_in": "r²SCAN+rVV10", "starting_structure": "a calculated one, made by putting other elements into a structure from the Materials Project or the Crystallography Open Database and relaxing it with the learned potential PET-OMat"}, "ground_state": {"method": "r²SCAN+rVV10", "program": "dft", "energy_above_hull_meV_per_atom": 0, "magnetic_order": "none"}, "run_times": {"this_property": ["r²SCAN+rVV10 single point with band energies (10 atoms, 36 k-points, bands at 42 k-points): 10 s on 4 vCPUs (AMD EPYC).", "r²SCAN+rVV10 single point with band energies, 5 runs (10 atoms, 36 k-points): from 7 s (bands at 258 k-points) to 18 s (bands at 153 k-points) on 16 vCPUs, summing to 52 s.", "BoltzTraP2, band interpolation and Boltzmann transport (10 atoms, 3 bands, 676 irreducible k-points): 20 s on 4 vCPUs (Intel Xeon).", "Together these used 16 vCPU-minutes."]}}